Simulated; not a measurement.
{"formula": "SiC", "space_group": "F-43m", "property": "a dopant's or impurity's charge states, levels and formation energy", "of": {"defect": "Mg on C's site"}, "series": ["Guests on C's site in SiC (F-43m)", "Mg on C's site in different crystals"], "results": {"r²SCAN": {"method": {"name": "r²SCAN supercell at one k-point, searched from several starting structures in PBEsol, corrected for its size, and set against HSE06's band edges, with the energies of the states that are stable or nearly so from a larger supercell of 144 atoms", "program": "VASP 6.6.1 for the supercells and the alignment of the band edges, and our DFT code for the host's permittivities, gap in HSE06 and competing phases, with our own scripts for the search, the relaxations and the size correction", "known_error": "As it's run here, against 16 measured levels of s and p elements on a site (12 in Si or Ge), this method was 0.09 eV off on average, or 7% of the gap (34% at worst), where guessing mid-gap is 31% off. That passed our mark. It gave no value for 2 more. The tests of the method as it's run here weren't blind: the calculation, and our rules for which values count, were refined after results on those cases had been seen, though nothing was fitted to them. Formation energies were checked only for 8 interstitial 3d metals in Si, and were 0.43 eV (16%) from measured ones on average, and mostly too low.", "formation_energies": "They are VASP's, all lowered by 0.05 eV, which is our DFT code's difference from it on single points at a charge of +3, each with its own elements. That is because VASP's PAW files here are lighter."}, "values": {"host_band_gap_in_HSE06_eV": 2.23, "stable_charges": null, "transition_levels": [{"charges": "+4/+3", "above_valence_band_eV": 0.75, "below_conduction_band_eV": 1.47}, {"charges": "+3/+2", "above_valence_band_eV": null, "below_conduction_band_eV": null}, {"charges": "+2/+1", "above_valence_band_eV": null, "below_conduction_band_eV": null}, {"charges": "+1/0", "above_valence_band_eV": 1.94, "below_conduction_band_eV": 0.28}], "formation_energy_with_fermi_level_at_valence_band_top_eV": {"+4": 3.53, "+3": 4.28, "+2": null, "+1": 7.02, "0": 8.97, "-1": 11.91}, "formation_energy_with_fermi_level_in_mid_gap_eV": null, "growth_for_these_energies": {"favours_the_defect": "most", "chemical_potentials_from_elements_at_0_K_eV": {"Mg": -0.31, "C": -0.59}, "in_equilibrium_with": ["elemental Si", "solid Mg₂Si from the Materials Project"]}, "unpaired_electrons": {"+4": 0, "+3": 1, "+2": 0, "+1": 1, "0": 0}}, "bader_charges": {"method": "Bader's partition of r²SCAN's density in our DFT code, on VASP's structures and spins, in units of e. They are usually much smaller than formal charges.", "by_the_cell's_charge": {"+4": {"guest": 1.51, "atom_that_it_replaces": -2.89, "nearest_neighbours": [{"element": "Si", "count": 3, "mean_charge": 2.46, "in_the_perfect_crystal": 2.89}, {"element": "C", "count": 3, "mean_charge": -2.89, "in_the_perfect_crystal": -2.89}]}, "+3": {"guest": 1.56, "atom_that_it_replaces": -2.89, "nearest_neighbours": [{"element": "Si", "count": 3, "mean_charge": 2.28, "in_the_perfect_crystal": 2.89}, {"element": "C", "count": 3, "mean_charge": -2.89, "in_the_perfect_crystal": -2.89}]}, "+1": {"guest": 1.6, "atom_that_it_replaces": -2.89, "nearest_neighbours": [{"element": "Si", "count": 4, "mean_charge": 2.15, "in_the_perfect_crystal": 2.89}, {"element": "C", "count": 3, "mean_charge": -2.88, "in_the_perfect_crystal": -2.89}]}, "0": {"guest": 1.62, "atom_that_it_replaces": -2.89, "nearest_neighbours": [{"element": "Si", "count": 3, "mean_charge": 1.66, "in_the_perfect_crystal": 2.89}, {"element": "C", "count": 3, "mean_charge": -2.83, "in_the_perfect_crystal": -2.89}]}}}, "second_code": {"method": "Our DFT code repeated the stable states in r²SCAN as single points on VASP's structures and spins, with its own PAW files and its own energies of the elements. It then searched each for a lower electronic state, with the spin free and the atoms held. The structures, the band edges, any change in a larger supercell and any hydrogen-like estimate are taken from the first calculation, so those aren't checked.", "levels_above_valence_band": {"(+4/+3)": {"VASP_eV": 0.75, "dft_eV": 0.79, "difference_as_percent_of_the_gap": 1.6}, "(+1/0)": {"VASP_eV": 1.94, "dft_eV": 1.95, "difference_as_percent_of_the_gap": 0.1}}, "search_by_charge": {"+4": "It found no state more than 0.05 eV lower.", "+3": "It found no state more than 0.05 eV lower.", "+1": "It found no state more than 0.05 eV lower.", "0": "It found no state more than 0.05 eV lower."}}, "g0w0": {"method": "Our DFT code ran G₀W₀ from r²SCAN, without spin–orbit coupling, on the host's own cell, with a k-mesh of 6×6×6, and on the defect's closed shells, with the supercell's 72 sites and one k-point. A closed shell's quasiparticle gives the level with the atoms held, and our own code corrects that for the cell's size, taking its charge as a point. VASP's energy of the relaxation that follows is added where an electron leaves, and subtracted where one arrives. A level that takes several electrons at once is the mean of its steps. These levels weren't converged in the cell's size or checked against measurements, and a d or f level can depend strongly on the functional from which G₀W₀ starts.", "host's_gap_eV": 2.59, "levels": {"(+4/+3)": {"r²SCAN's_level_as_percent_of_HSE06's_gap": 34, "G₀W₀'s_level_above_its_valence_band_eV": 0.71, "as_percent_of_its_gap": 27, "steps": [{"from_charge": 4, "to_charge": 3, "G₀W₀'s_level_with_the_atoms_held_eV": 0.75, "r²SCAN's_relaxation_energy_eV": 0.22}]}, "(+1/0)": {"r²SCAN's_level_as_percent_of_HSE06's_gap": 87, "G₀W₀'s_level_above_its_valence_band_eV": 2.0, "as_percent_of_its_gap": 77, "steps": [{"from_charge": 0, "to_charge": 1, "G₀W₀'s_level_with_the_atoms_held_eV": 1.53, "r²SCAN's_relaxation_energy_eV": 0.51, "change_in_a_larger_supercell_eV": -0.04}]}}}}, "HSE06": {"method": {"name": "HSE06 supercell at one k-point, with the atoms relaxed from where r²SCAN left them after a search in PBEsol, and corrected for its size, with r²SCAN's changes of energy in a larger supercell of 144 atoms", "program": "Our DFT code, after the semilocal runs in VASP 6.6.1, with our own scripts for the search, the relaxations and the size correction", "known_error": "As it's run here, against 18 measured levels of s and p elements on a site (13 in Si or Ge), this method was 0.08 eV off on average, or 9% of the gap (36% at worst), and mostly too high, where guessing mid-gap is 32% off. That passed our mark. The tests of the method as it's run here weren't blind: the calculation, and our rules for which values count, were refined after results on those cases had been seen, though nothing was fitted to them."}, "values": {"host_band_gap_eV": 2.23, "stable_charges": null, "transition_levels": [{"charges": "+4/+3", "above_valence_band_eV": 0.75, "below_conduction_band_eV": 1.47}, {"charges": "+3/+1", "above_valence_band_eV": null, "below_conduction_band_eV": null}, {"charges": "+1/0", "above_valence_band_eV": 1.83, "below_conduction_band_eV": 0.4}]}}, "DD-RSH-CAM": {"method": {"name": "DD-RSH-CAM supercell at one k-point, with the atoms relaxed from where r²SCAN left them after a search in PBEsol, and corrected for its size, with r²SCAN's changes of energy in a larger supercell of 144 atoms", "program": "Our DFT code, after the semilocal runs in VASP 6.6.1, with our own scripts for the search, the relaxations and the size correction", "known_error": "As it's run here, against 16 measured levels of s and p elements on a site (13 in Si or Ge), this method was 0.10 eV off on average, or 10% of the gap (42% at worst), and mostly too high, where guessing mid-gap is 31% off. That passed our mark. It gave no value for 2 more. The tests of the method as it's run here weren't blind: the calculation, and our rules for which values count, were refined after results on those cases had been seen, though nothing was fitted to them."}, "values": {"host_band_gap_eV": 2.44, "stable_charges": null, "transition_levels": [{"charges": "+4/+3", "above_valence_band_eV": 0.89, "below_conduction_band_eV": 1.55}, {"charges": "+3/+1", "above_valence_band_eV": null, "below_conduction_band_eV": null}, {"charges": "+1/0", "above_valence_band_eV": 1.98, "below_conduction_band_eV": 0.46}]}}}, "explaining_quantities": {"about": "These are for the first supercell, and the charges that came out stable, except those whose energy is only an estimate. Each functional relaxes from the last one's structure, and stops once it's predicted to gain under 8 meV more (16 in r²SCAN, after its first step), so distances may be a few hundredths of an Å off its own minimum, or still the last one's. One k-point can split bonds that should be equal, by as much as 6% for a soft centre in a narrow gap, and so a splitting of that size doesn't show a real distortion. A guest's move off its site may be false too. Orbitals are Kohn–Sham ones at the supercell's one k-point, which misses the band edges, and count from that functional's own valence-band top with no correction for the cell's charge, so they aren't transition levels. The nearest atoms needn't all be bonded.", "host_band_edges_on_r²SCAN's_structure_with_the_mean_potentials_aligned": {"r²SCAN": {"valence_band_top_eV": 0.0, "conduction_band_bottom_eV": 1.72}, "HSE06": {"conduction_band_bottom_eV": 1.74}}, "host_static_permittivity_in_r²SCAN_principal_values": [9.9, 9.9, 9.9], "r²SCAN": {"moments_and_shares": "within VASP's atomic spheres", "nearest_atoms_of_the_replaced_atom_Å": {"Si": [1.89, 1.89, 1.89, 1.89]}, "by_charge": {"+4": {"is_settled": false, "nearest_atoms_Å": {"C": [2.15, 2.15, 2.16], "Si": [2.36, 2.37, 2.37, 2.64, 2.65, 2.66]}, "guest_off_its_site_Å": 1.28, "largest_move_of_a_host_atom_Å": 0.52, "the_cell's_moment_μB": 0, "highest_filled_orbital": {"eV": -0.41, "percent_on_the_guest": 2}, "lowest_empty_orbital": {"eV": 1.43, "percent_on_the_guest": 5}}, "+3": {"is_settled": false, "nearest_atoms_Å": {"C": [2.15, 2.17, 2.18], "Si": [2.32, 2.33, 2.37, 2.64, 2.67, 2.68]}, "guest_off_its_site_Å": 1.25, "largest_move_of_a_host_atom_Å": 0.52, "the_cell's_moment_μB": 1, "moment_on_the_guest_μB": 0.04, "highest_filled_orbital": {"eV": 1.1, "percent_on_the_guest": 6}, "lowest_empty_orbital": {"eV": 1.7, "percent_on_the_guest": 4}}, "+1": {"is_settled": false, "nearest_atoms_Å": {"C": [2.16, 2.17, 2.18], "Si": [2.27, 2.28, 2.3, 2.63, 2.65, 2.65]}, "guest_off_its_site_Å": 1.25, "the_cell's_moment_μB": 1, "moment_on_the_guest_μB": 0.04, "highest_filled_orbital": {"eV": 1.46, "percent_on_the_guest": 6}, "lowest_empty_orbital": {"eV": 2.2, "percent_on_the_guest": 7}}, "0": {"is_settled": false, "nearest_atoms_Å": {"C": [2.11, 2.12, 2.13], "Si": [2.25, 2.25, 2.26, 2.58, 2.59, 2.6]}, "guest_off_its_site_Å": 1.33, "the_cell's_moment_μB": 0, "highest_filled_orbital": {"eV": 1.33, "percent_on_the_guest": 5}, "lowest_empty_orbital": {"eV": 2.38, "percent_on_the_guest": 3}}}}, "HSE06": {"moments_and_shares": "Hirshfeld's and Voronoi's, in our DFT code", "nearest_atoms_of_the_replaced_atom_Å": {"Si": [1.89, 1.89, 1.89, 1.89]}, "by_charge": {"+4": {"is_settled": false, "nearest_atoms_Å": {"C": [2.13, 2.13, 2.14], "Si": [2.38, 2.38, 2.39, 2.63, 2.64, 2.65]}, "guest_off_its_site_Å": 1.3, "the_cell's_moment_μB": 0, "highest_filled_orbital": {"eV": -0.3}, "lowest_empty_orbital": {"eV": 2.04, "percent_on_the_guest": 6}}, "+3": {"is_settled": false, "nearest_atoms_Å": {"C": [2.14, 2.15, 2.16], "Si": [2.34, 2.35, 2.4, 2.63, 2.65, 2.66]}, "guest_off_its_site_Å": 1.28, "the_cell's_moment_μB": 1, "moment_on_the_guest_μB": 0.08, "highest_filled_orbital": {"eV": 1.4, "percent_on_the_guest": 8}, "lowest_empty_orbital": {"eV": 2.22, "percent_on_the_guest": 5}}, "+1": {"is_settled": false, "nearest_atoms_Å": {"C": [2.14, 2.16, 2.17], "Si": [2.28, 2.29, 2.3, 2.63, 2.63, 2.63]}, "guest_off_its_site_Å": 1.27, "the_cell's_moment_μB": 1, "moment_on_the_guest_μB": 0.1, "highest_filled_orbital": {"eV": 1.6, "percent_on_the_guest": 8}, "lowest_empty_orbital": {"eV": 2.69, "percent_on_the_guest": 8}}, "0": {"is_settled": false, "nearest_atoms_Å": {"C": [2.11, 2.11, 2.12], "Si": [2.26, 2.27, 2.27, 2.57, 2.58, 2.59]}, "guest_off_its_site_Å": 1.33, "the_cell's_moment_μB": 0, "highest_filled_orbital": {"eV": 1.4, "percent_on_the_guest": 7}, "lowest_empty_orbital": {"eV": 2.91, "percent_on_the_guest": 2}}}}, "DD-RSH-CAM": {"moments_and_shares": "Hirshfeld's and Voronoi's, in our DFT code", "nearest_atoms_of_the_replaced_atom_Å": {"Si": [1.89, 1.89, 1.89, 1.89]}, "by_charge": {"+4": {"is_settled": false, "nearest_atoms_Å": {"C": [2.13, 2.13, 2.14], "Si": [2.38, 2.38, 2.39, 2.63, 2.63, 2.64]}, "guest_off_its_site_Å": 1.31, "the_cell's_moment_μB": 0, "highest_filled_orbital": {"eV": -0.3}, "lowest_empty_orbital": {"eV": 2.31, "percent_on_the_guest": 6}}, "+3": {"is_settled": false, "nearest_atoms_Å": {"C": [2.14, 2.15, 2.16], "Si": [2.35, 2.36, 2.4, 2.62, 2.65, 2.65]}, "guest_off_its_site_Å": 1.29, "the_cell's_moment_μB": 1, "moment_on_the_guest_μB": 0.08, "highest_filled_orbital": {"eV": 1.41, "percent_on_the_guest": 8}, "lowest_empty_orbital": {"eV": 2.48, "percent_on_the_guest": 5}}, "+1": {"is_settled": false, "nearest_atoms_Å": {"C": [2.14, 2.16, 2.17], "Si": [2.29, 2.29, 2.31, 2.62, 2.63, 2.63]}, "guest_off_its_site_Å": 1.27, "the_cell's_moment_μB": 1, "moment_on_the_guest_μB": 0.11, "highest_filled_orbital": {"eV": 1.62, "percent_on_the_guest": 7}, "lowest_empty_orbital": {"eV": 2.96, "percent_on_the_guest": 8}}, "0": {"is_settled": false, "nearest_atoms_Å": {"C": [2.1, 2.11, 2.12], "Si": [2.26, 2.27, 2.28, 2.57, 2.58, 2.59]}, "guest_off_its_site_Å": 1.34, "the_cell's_moment_μB": 0, "highest_filled_orbital": {"eV": 1.43, "percent_on_the_guest": 7}, "lowest_empty_orbital": {"eV": 3.15, "percent_on_the_guest": 2}}}}}, "structure": {"host": {"relaxed_in": "r²SCAN", "relaxed_by": "our DFT code", "cell": {"a": 4.357}, "sites": [["Si", "4a", 0, 0, 0], ["C", "4c", 0.25, 0.25, 0.25]], "starting_structure": "a measured one from the Crystallography Open Database"}, "defect_in_r²SCAN": {"supercell_vectors_Å": [[0.0, -4.357, 8.713], [8.713, 0.0, 4.357], [-4.357, 8.713, 0.0]], "the_16_nearest_atoms_from_the_guest_by_charge_Å": {"+4, not settled": [["C", -0.74, 1.42, 1.43], ["C", 1.44, 1.41, -0.75], ["C", 1.43, -0.77, 1.43], ["Si", 0.57, -2.22, 0.58], ["Si", 0.6, 0.57, -2.21], ["Si", -2.21, 0.58, 0.6], ["Si", 0.37, 2.59, 0.35], ["Si", 0.35, 0.34, 2.6], ["Si", 2.62, 0.33, 0.34], ["Si", -1.85, -1.87, -1.85], ["C", -2.96, 1.48, -0.76], ["C", -0.76, 1.47, -2.96], ["C", -2.96, -0.77, 1.49], ["C", 1.5, -0.78, -2.96], ["C", -0.76, -2.98, 1.49], ["C", 1.49, -2.98, -0.76]], "+3, not settled": [["C", 1.46, 1.42, -0.7], ["C", -0.74, 1.41, 1.47], ["C", 1.43, -0.77, 1.46], ["Si", -2.19, 0.5, 0.6], ["Si", 0.62, 0.55, -2.18], ["Si", 0.57, -2.22, 0.61], ["Si", 0.37, 2.58, 0.4], ["Si", 2.62, 0.33, 0.39], ["Si", 0.35, 0.34, 2.64], ["Si", -1.83, -1.85, -1.78], ["C", -0.75, 1.47, -2.93], ["C", -2.98, 1.48, -0.71], ["C", 1.54, -0.79, -2.95], ["C", 1.5, -2.99, -0.71], ["C", -0.75, -2.99, 1.53], ["C", -3.0, -0.78, 1.57]], "+1, not settled": [["C", -0.77, 1.43, 1.42], ["C", 1.43, 1.45, -0.73], ["C", 1.44, -0.72, 1.47], ["Si", 0.49, 0.51, -2.16], ["Si", -2.2, 0.4, 0.42], ["Si", 0.52, -2.16, 0.57], ["Si", 2.58, 0.37, 0.37], ["Si", 0.34, 2.6, 0.37], ["Si", 0.33, 0.38, 2.6], ["Si", -1.8, -1.65, -1.69], ["C", 1.51, -2.98, -0.73], ["C", 1.52, -0.75, -2.98], ["C", -0.79, -2.97, 1.55], ["C", -0.79, 1.54, -2.98], ["C", -3.04, 1.55, -0.74], ["C", -3.05, -0.74, 1.56]], "0, not settled": [["C", -0.79, 1.4, 1.38], ["C", 1.39, 1.38, -0.8], ["C", 1.39, -0.8, 1.4], ["Si", 0.31, 0.32, -2.2], ["Si", 0.32, -2.2, 0.34], ["Si", -2.22, 0.32, 0.3], ["Si", 0.31, 0.32, 2.54], ["Si", 2.55, 0.31, 0.31], ["Si", 0.33, 2.56, 0.31], ["Si", -1.63, -1.58, -1.6], ["C", 1.5, -0.8, -3.04], ["C", 1.5, -3.06, -0.78], ["C", -3.07, -0.78, 1.5], ["C", -0.8, 1.51, -3.06], ["C", -0.8, -3.06, 1.52], ["C", -3.07, 1.52, -0.8]]}}}, "notes": {"on all the methods": ["Charges from +4 to −2 were calculated, in a supercell of 72 atoms whose images lie 9.7 Å apart. There, at one mean-value k-point, away from Γ, VASP relaxed 95 defect structures with PBEsol, and then, with r²SCAN, the best at each charge that the defect held. A relaxation stops, often at its first step in the second functional, once it is predicted to gain under 4 meV more in the first or 8 meV in the second (16 after its first step), and that gain is counted. One that runs out of steps may have up to 50 meV left. The size correction (after Kumagai and Oba) uses a static permittivity of 9.9. Of the structures in PBEsol, 52 began from random distortions, at charges of +4, +3, +2, +1 and 0. Where PBEsol left other forms near the best there, the lowest few were relaxed in r²SCAN too. Last, nine in PBEsol began from the best structure of a nearby charge. That stage, with its finds carried to nearby charges, lowered the first supercell's own state by 0.12 eV at +1 and 0.20 eV at 0. Since the first supercell's size can decide between close structures, four more of them, at charges of +2 and +1, were relaxed in r²SCAN in a larger one too. No clearly lower state came of that.", "No charge more positive than +4 was calculated, though it may reach one, so a level may be missing, and the formation energy too high.", "Only the nearest neighbours are listed, so longer bonds may be left out.", "Every value leaves out spin–orbit coupling, which in r²SCAN hardly changes the host's gap.", "The host was relaxed with its symmetry kept. On a coarser k-mesh that both codes took, VASP's gap with the supercell's PAW files differs from our DFT code's in HSE06 by +0.004 eV (+0.2%), and in DD-RSH-CAM by +0.025 eV (+1.0%).", "DD-RSH-CAM's share of exact exchange comes from the electronic permittivity in r²SCAN, and wasn't made self-consistent. Fitted to the screening in the random-phase approximation on r²SCAN's bands, its inverse range is 1.45 Å⁻¹.", "The search can still miss a lower structure. In 91 settled defects of a random sample, twelve further random starting structures at each charge that they held lowered the least energy at some Fermi level by over 0.1 eV in 11, in r²SCAN's first supercell. The median of those falls was 0.4 eV (17% of the gap), and the largest 1.9 eV. Counting unstable charges too, 27 of 424 states fell by over 0.1 eV. This record's values include no such further random structures.", "At a charge of +1 and 0, the stage with random starts replaced the search's earlier state, for a gain of under 0.5 eV. That earlier state may not have gone on to any larger supercell or hybrid, where it could be the lower. ", "To scale any error here, 0.1 eV is 4.5% of this crystal's gap in HSE06. The tests and other runs of ours that the methods' notes cite mostly used earlier builds of the programs."], "on r²SCAN": ["Aligned by the mean electrostatic potential, HSE06's valence-band top lies 0.49 eV below r²SCAN's, and its conduction-band bottom 0.01 eV above r²SCAN's, whose gap is 1.72 eV with the supercell's settings. Unless it is said below, a deep level stays put while those edges move, so its depth changes by that edge's shift.", "With r²SCAN, VASP also relaxed the states that are stable or nearly so in a larger supercell, of 144 atoms whose images lie 12.7 Å apart, and corrected them likewise. That changed their energies by −0.21 eV at +4, −0.04 eV at +3, +0.57 eV at +2, +0.06 eV at +1 and +0.02 eV at 0. The results include those changes, while the structures and the relaxation that follows a capture are the first cell's. Any other charge takes the change of the nearest one that was repeated. Counting from the valence-band top, the first cell alone gave (+4/+3) at 0.57 eV; (+3/+2) at 1.00 eV; (+2/+1) at 1.65 eV; (+1/0) at 1.98 eV. Not all of that is settled. A still larger cell might move (+4/+3) by up to as much again, either way.", "At a charge of 0, it has 3 C at 2.12 Å and 3 Si at 2.25 Å, where C had 4 Si at 1.89 Å (of which 1 Si is now 2.78 Å away), and lies 1.3 Å off the site. At a charge of +1, with one unpaired electron and 36% of the atoms' spin on one Si, it has 3 C at 2.17 Å and 4 Si at 2.27 to 2.63 Å, where C had 4 Si at 1.89 Å (of which 1 Si is now 2.97 Å away), and lies 1.3 Å off the site. At a charge of +3, with one unpaired electron and 49% of the atoms' spin on two Si, it has 3 C at 2.15 to 2.18 Å and 3 Si at 2.32 to 2.37 Å, where C had 4 Si at 1.89 Å (of which 1 Si is now 3.15 Å away), and lies 1.3 Å off the site. At a charge of +4, it has 3 C at 2.15 Å and 3 Si at 2.36 Å, where C had 4 Si at 1.89 Å (of which 1 Si is now 3.22 Å away), and lies 1.3 Å off the site.", "At a charge of +2 it or the atoms near it can rearrange, but the best such structure that was found misses being stable by 0.23 eV where it comes nearest: it has 6 Si at 2.38 to 2.88 Å and 4 C at 2.40 to 2.57 Å, where C had 4 Si at 1.89 Å, and lies 1.0 Å off the site, and 2 Si atoms have moved 0.9 Å away from the defect's site.", "The following capture's numbers are only for information, and aren't settled, since the energy of one of its two charges isn't. At a charge of +1 the defect can capture a hole from the valence-band top, which frees 1.14 eV. The atoms then move, by 6.2 amu^½ Å in mass-weighted distance, and give 0.53 eV to phonons, so the emission peaks at 0.61 eV. Of that relaxation, 0.11 eV is the correction for the cell's size, mostly for the ions' polarisation beyond it. The motion and its forces are only those within the cell. By the forces that set off that motion, the phonons' mean energy is 54 meV, and so the Huang–Rhys factor is 9.7. That makes the band 0.40 eV wide at half its height in the cold, and 0.45 eV at 300 K. The two states' parabolas cross 0.18 eV up, which is the classical barrier to capture without light. Any error in HSE06's gap passes into these energies. This capture is at the level (+2/+1), 1.14 eV above the valence-band top and 1.08 eV below the conduction-band bottom. That isn't among the levels above, since the state at a charge of +2 misses being stable by 0.23 eV where it comes nearest. In that state, it has 6 Si at 2.38 to 2.88 Å and 4 C at 2.40 to 2.57 Å, where C had 4 Si at 1.89 Å, and lies 1.0 Å off the site, and 2 Si atoms have moved 0.9 Å away from the defect's site.", "The closed shell at a charge of +2 came out unstable beside a stable open one, from whose structure it may not have been started. So a lower form or spin of it may have been missed, and its energy and levels aren't settled. That charge may be the lowest in mid-gap, so the energy there isn't settled.", "These numbers aren't settled, and are only for information. The charges that came out stable are +4, +3, +1 and 0. With the Fermi level at the valence-band top, the formation energy came out at 5.88 eV at a charge of +2. Counted from the valence-band top, the runs put the level (+3/+1) at 1.37 eV. In mid-gap the formation energy came out at 7.62 eV.", "With the Fermi level at the valence-band top, the formation energy is 15.22 eV at a charge of −2. By these runs that charge is never stable, and in a larger cell the defect may not keep it.", "The supercell's shape and volume were held, and the strain around this Mg reaches its images, so the formation energies may be too high or too low.", "The size correction reaches 3.3 eV in the first supercell, so the energy at a charge of +4 and +3 is less sure.", "The chemical potentials rest on energies at 0 K in r²SCAN, by our DFT code, of the elements, the host and any competing phases, each relaxed within its symmetry and searched for lower magnetic states in small cells. Those phases were picked from lists of known and predicted crystals by earlier calculations and learned potentials' estimates, so one may have been missed. Unmeasured cells that seem to be only the host with a little of the guest weren't counted."], "on HSE06": ["Our DFT code then relaxed the perfect cell and nine of the defect's structures in HSE06, on the same lattice. The perfect cell's atoms hardly moved. The valence-band top is the perfect cell's highest level, moved by HSE06's step from its k-point to the true top, and the gap of 2.2 eV is HSE06's by our DFT code.", "The study in r²SCAN has these doubts. The closed shell at a charge of +2 came out unstable beside a stable open one, from whose structure it may not have been started. So a lower form or spin of it may have been missed, and its energy and levels aren't settled. That charge may be the lowest in mid-gap, so the energy there isn't settled. The hybrid started only from its structures, so a level beside a charge of +2 isn't settled here either.", "At each structure's end our DFT code searched for a lower electronic state, with the net spin free. The atoms were held in that search, so it can miss a state that is lower only once they have moved. For the states that count it found none more than 0.03 eV lower.", "With r²SCAN, VASP also relaxed the states that are stable or nearly so in a larger supercell, of 144 atoms whose images lie 12.7 Å apart, and corrected them likewise. That changed their energies by −0.21 eV at +4, −0.04 eV at +3, +0.57 eV at +2, +0.06 eV at +1 and +0.02 eV at 0. HSE06 wasn't run in that cell, and its energies at those charges are given the same changes. A still larger cell might move a level by up to as much again, either way. Any other charge takes the change of the nearest one that was repeated.", "As the Fermi level rises through the gap, the defect's charge seems to go from +4 to +3, then +1, then 0. (+4/+3) lies 0.75 eV above the valence-band top and 1.47 eV below the conduction-band bottom. (+3/+1) isn't settled, and came out 1.28 eV above the valence-band top and 0.95 eV below the conduction-band bottom. It takes more than one electron at once (negative U), and there the charge +2 lies 0.30 eV higher. (+1/0) lies 1.83 eV above the valence-band top and 0.40 eV below the conduction-band bottom. No negative state was found to be stable in the gap.", "Counting from the valence-band top, the study from r²SCAN's energies, in the same gap, has (+4/+3) at 0.75 eV; (+3/+1) at 1.37 eV; (+1/0) at 1.94 eV. Not all of that study's levels are settled.", "At a charge of 0, it has 3 C at 2.11 Å and 3 Si at 2.27 Å, where C had 4 Si at 1.89 Å (of which 1 Si is now 2.77 Å away), and lies 1.3 Å off the site. At a charge of +1, with one unpaired electron, it has 3 C at 2.14 to 2.17 Å and 3 Si at 2.29 Å, where C had 4 Si at 1.89 Å (of which 1 Si is now 2.96 Å away), and lies 1.3 Å off the site. At a charge of +3, with one unpaired electron and 46% of the atoms' spin on two Si and one Mg, it has 3 C at 2.15 Å and 3 Si at 2.34 to 2.40 Å, where C had 4 Si at 1.89 Å (of which 1 Si is now 3.18 Å away), and lies 1.3 Å off the site. At a charge of +4, it has 3 C at 2.13 Å and 3 Si at 2.38 Å, where C had 4 Si at 1.89 Å (of which 1 Si is now 3.25 Å away), and lies 1.3 Å off the site.", "At a charge of +2 it can rearrange, but the best such structure that was found misses being stable by 0.30 eV where it comes nearest: it has 6 Si at 2.38 to 2.88 Å and 4 C at 2.40 to 2.57 Å, where C had 4 Si at 1.89 Å, and lies 1.0 Å off the site, and 2 Si atoms have moved 0.9 Å away from the defect's site.", "The defect's own relaxation in HSE06 gained 0.01 eV at +4, 0.02 eV at +3, 0.02 eV at +2, 0.03 eV at +1, 0.01 eV at 0, 0.02 eV at −1 and 0.01 eV at −2.", "The following capture's numbers are only for information, and aren't settled, since one of its two states isn't counted as stable. At a charge of +2 the defect can capture an electron from the conduction-band bottom, which frees 1.24 eV. The atoms then move, by 6.5 amu^½ Å in mass-weighted distance, and give 0.49 eV to phonons, so the emission peaks at 0.76 eV. Of that relaxation, 0.12 eV is the correction for the cell's size, mostly for the ions' polarisation beyond it. The motion and its forces are only those within the cell. By the forces that set off that motion, the phonons' mean energy is 45 meV, and so the Huang–Rhys factor is 11. That makes the band 0.35 eV wide at half its height in the cold, and 0.42 eV at 300 K. The two states' parabolas cross 0.29 eV up, which is the classical barrier to capture without light. Any error in HSE06's gap passes into these energies. This capture is at the level (+2/+1), 0.98 eV above the valence-band top and 1.24 eV below the conduction-band bottom. That isn't among the levels above, since the state at a charge of +2 misses being stable by 0.30 eV where it comes nearest. In that state, it has 6 Si at 2.38 to 2.88 Å and 4 C at 2.40 to 2.57 Å, where C had 4 Si at 1.89 Å, and lies 1.0 Å off the site, and 2 Si atoms have moved 0.9 Å away from the defect's site."], "on DD-RSH-CAM": ["Our DFT code then relaxed the perfect cell and nine of the defect's structures in DD-RSH-CAM, on the same lattice. The perfect cell's atoms hardly moved. The valence-band top is the perfect cell's highest level, moved by DD-RSH-CAM's step from its k-point to the true top, and the gap of 2.4 eV is DD-RSH-CAM's by our DFT code. DD-RSH-CAM's share of exact exchange falls from 100% at short range to 15% at long range, which is the inverse of the crystal's electronic permittivity, and is half way between at 0.3 Å.", "The study in r²SCAN has these doubts. The closed shell at a charge of +2 came out unstable beside a stable open one, from whose structure it may not have been started. So a lower form or spin of it may have been missed, and its energy and levels aren't settled. That charge may be the lowest in mid-gap, so the energy there isn't settled. The hybrid started only from its structures, so a level beside a charge of +2 isn't settled here either.", "At each structure's end our DFT code searched for a lower electronic state, with the net spin free. The atoms were held in that search, so it can miss a state that is lower only once they have moved. For the states that count it found none more than 0.03 eV lower.", "With r²SCAN, VASP also relaxed the states that are stable or nearly so in a larger supercell, of 144 atoms whose images lie 12.7 Å apart, and corrected them likewise. That changed their energies by −0.21 eV at +4, −0.04 eV at +3, +0.57 eV at +2, +0.06 eV at +1 and +0.02 eV at 0. DD-RSH-CAM wasn't run in that cell, and its energies at those charges are given the same changes. A still larger cell might move a level by up to as much again, either way. Any other charge takes the change of the nearest one that was repeated.", "As the Fermi level rises through the gap, the defect's charge seems to go from +4 to +3, then +1, then 0. (+4/+3) lies 0.89 eV above the valence-band top and 1.55 eV below the conduction-band bottom. (+3/+1) isn't settled, and came out 1.43 eV above the valence-band top and 1.01 eV below the conduction-band bottom. It takes more than one electron at once (negative U), and there the charge +2 lies 0.26 eV higher. (+1/0) lies 1.98 eV above the valence-band top and 0.46 eV below the conduction-band bottom. No negative state was found to be stable in the gap.", "Counting from the valence-band top, the study from r²SCAN's energies, in HSE06's gap of 2.2 eV, has (+4/+3) at 0.75 eV; (+3/+1) at 1.37 eV; (+1/0) at 1.94 eV. That puts (+4/+3) 1.48 eV, (+3/+1) 0.86 eV and (+1/0) 0.28 eV below HSE06's conduction-band bottom. Not all of that study's levels are settled.", "At a charge of 0, it has 3 C at 2.11 Å and 3 Si at 2.27 Å, where C had 4 Si at 1.89 Å (of which 1 Si is now 2.78 Å away), and lies 1.3 Å off the site. At a charge of +1, with one unpaired electron, it has 3 C at 2.14 to 2.17 Å and 3 Si at 2.29 Å, where C had 4 Si at 1.89 Å (of which 1 Si is now 2.98 Å away), and lies 1.3 Å off the site. At a charge of +3, with one unpaired electron and 43% of the atoms' spin on two Si and one Mg, it has 3 C at 2.15 Å and 3 Si at 2.35 to 2.40 Å, where C had 4 Si at 1.89 Å (of which 1 Si is now 3.19 Å away), and lies 1.3 Å off the site. At a charge of +4, it has 3 C at 2.13 Å and 3 Si at 2.38 Å, where C had 4 Si at 1.89 Å (of which 1 Si is now 3.26 Å away), and lies 1.3 Å off the site.", "At a charge of +2 it can rearrange, but the best such structure that was found misses being stable by 0.26 eV where it comes nearest: it has 6 Si at 2.37 to 2.88 Å and 4 C at 2.40 to 2.57 Å, where C had 4 Si at 1.89 Å, and lies 1.0 Å off the site, and 2 Si atoms have moved 0.9 Å away from the defect's site.", "The defect's own relaxation in DD-RSH-CAM gained 0.02 eV at +4, 0.02 eV at +3, 0.02 eV at +2, 0.02 eV at +1, 0.01 eV at 0, 0.03 eV at −1 and 0.01 eV at −2.", "The following capture's numbers are only for information, and aren't settled, since one of its two states isn't counted as stable. At a charge of +2 the defect can capture an electron from the conduction-band bottom, which frees 1.27 eV. Its luminescence isn't settled, since a carrier has a wide orbital, which in so small a cell gains too much by exchange with itself, so these numbers are only for information. The atoms then move, by 6.4 amu^½ Å in mass-weighted distance, and give 0.44 eV to phonons, so the emission peaks at 0.83 eV. Of that relaxation, 0.11 eV is the correction for the cell's size, mostly for the ions' polarisation beyond it. The motion and its forces are only those within the cell. By the forces that set off that motion, the phonons' mean energy is 47 meV, and so the Huang–Rhys factor is 9.4. That makes the band 0.34 eV wide at half its height in the cold, and 0.40 eV at 300 K. The two states' parabolas cross 0.39 eV up, which is the classical barrier to capture without light. Any error in DD-RSH-CAM's gap passes into these energies. This capture is at the level (+2/+1), 1.17 eV above the valence-band top and 1.27 eV below the conduction-band bottom. That isn't among the levels above, since the state at a charge of +2 misses being stable by 0.26 eV where it comes nearest. In that state, it has 6 Si at 2.37 to 2.88 Å and 4 C at 2.40 to 2.57 Å, where C had 4 Si at 1.89 Å, and lies 1.0 Å off the site, and 2 Si atoms have moved 0.9 Å away from the defect's site."]}, "run_times": ["HSE06 single point, with a search for lower states, in our DFT code (72 atoms): 85 s on 8 vCPUs (AMD EPYC).", "HSE06 relaxation, with a search for lower states, in our DFT code (72 atoms): 34 s on 8 vCPUs (AMD EPYC).", "HSE06 band edges of the host in our DFT code (2 atoms): 5 s on 16 vCPUs (AMD EPYC).", "HSE06 relaxation, with a search for lower states, in our DFT code, 9 runs (72 atoms): 11 to 35 s each on one H200.", "DD-RSH-CAM single point, with a search for lower states, in our DFT code (72 atoms): 107 s on 8 vCPUs (AMD EPYC).", "DD-RSH-CAM relaxation, with a search for lower states, in our DFT code (72 atoms): 48 s on 8 vCPUs (AMD EPYC).", "DD-RSH-CAM band edges of the host in our DFT code (2 atoms): 7 s on 16 vCPUs (AMD EPYC).", "DD-RSH-CAM relaxation, with a search for lower states, in our DFT code, 9 runs (72 atoms): 16 to 49 s each on one H200.", "HSE06 single point, with a search for lower states, in our DFT code (72 atoms): 12 s on one H200.", "DD-RSH-CAM single point, with a search for lower states, in our DFT code (72 atoms): 15 s on one H200.", "HSE06 single point of a reference in our DFT code, 2 runs (2 to 4 atoms): 15 to 16 s each on 8 vCPUs (AMD EPYC).", "r²SCAN single point, with a search for lower states, in our DFT code, 5 runs (72 atoms): 36 to 63 s each on 8 vCPUs (AMD EPYC, Intel Xeon).", "r²SCAN single point of a reference in our DFT code, 2 runs (2 to 4 atoms): 4 s each on 8 vCPUs (AMD EPYC).", "G₀W₀ of the host in our DFT code (2 atoms): 5 s on 16 vCPUs (AMD EPYC).", "G₀W₀ of a doped supercell in our DFT code, 3 runs (72 atoms): 30 to 82 s each on 16 vCPUs (AMD EPYC)."]}